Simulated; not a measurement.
{"formula": "Mo2Ru5AlB2", "space_group": "P4/mbm", "property": "orbital make-up of the electronic states", "method": {"name": "r²SCAN, with Löwdin's projections of the states", "program": "our DFT code", "known_error": "In our tests on 61 crystals, our DFT code and VASP agreed within 0.05 eV on a centre and 1 point on a share nine times in ten, but another choice of orbitals often changes a share by 10 to 60% of itself, and typically moves a centre by 0.1 eV, or by 0.3 for an early metal's d and 0.7 for a metal's p."}, "notes": ["Our DFT code projects the states on free atoms' orbitals, made orthogonal by Löwdin's method, and our own script averages over energy, so counts and shares are approximate.", "A shell's centre is the mean energy of the middle 80% of its filled states, over all its element's atoms, and its marks are the means around their 10% and 90% points. Its count includes its share of the bonds, so a formally empty shell has one too.", "Energies are from the Fermi level, and states are counted down to −12 eV, or −17 for Mo 4d, Al 3p and B 2p. A shell may have gaps between its marks, so its centre is a mean and needn't be a level. Weight in a distant band can pull a mark far out, and the centre too.", "Densities of states are of both spins, and are converged to about 5%, except beside narrow peaks and in dips. Those at the Fermi level are averaged over about 0.1 eV, so beside a steep edge they take in its tail.", "The rest of the states lies in shells that aren't named, such as most elements' outer s, or in no orbital, as between the atoms. Most metals' empty p shells aren't projected on, so their neighbours' counts and shares take in part of that weight."], "structure": {"cell": {"a": 9.239, "c": 2.891}, "sites": [["Mo", "4g", 0.1786, 0.6786, 0], ["Ru", "2c", 0, 0.5, 0.5], ["Ru", "8j", 0.0675, 0.2156, 0.5], ["Al", "2a", 0, 0, 0], ["B", "4g", 0.375, 0.875, 0]], "relaxed_in": "r²SCAN", "starting_structure": "a calculated one from the Alexandria database"}, "values": {"filled_shells": {"Mo 4d": {"electrons_per_atom": 4.9, "centre_eV": -2.98, "lower_mark_eV": -5.6, "upper_mark_eV": -0.8}, "Ru 4d": {"electrons_per_atom": 7.3, "centre_eV": -3.23, "lower_mark_eV": -6.1, "upper_mark_eV": -1.0}, "Al 3p": {"electrons_per_atom": 2.1, "centre_eV": -3.77, "lower_mark_eV": -6.9, "upper_mark_eV": -1.4}, "B 2p": {"electrons_per_atom": 2.4, "centre_eV": -4.82, "lower_mark_eV": -6.8, "upper_mark_eV": -1.9}}, "states_at_the_fermi_level_per_eV_per_atom": 0.24, "mean_states_per_eV_per_atom_in_ranges_from_the_fermi_level": {"−1.5 to 0 eV": 0.7, "−0.3 to 0 eV": 0.26, "0 to 0.3 eV": 0.46, "0 to 1.5 eV": 0.69}, "shares_at_the_fermi_level_percent": {"Ru 4d": 46, "Mo 4d": 39, "B 2p": 4, "Al 3p": 2, "the rest": 9}, "states_at_the_fermi_level_per_eV_per_atom_of_its_element": {"Mo 4d": 0.48, "Ru 4d": 0.22, "Al 3p": 0.055, "B 2p": 0.045}}, "ground_state": {"method": "r²SCAN", "program": "our DFT code", "energy_above_hull_meV_per_atom": 0, "magnetic_order": "none"}, "notes_on_the_results": {"notes": ["Within 1.5 eV of the Fermi level the density of states, per eV and atom and averaged over about 0.1 eV, is highest (1.25) at −1.35 eV. Within 1.5 eV of the Fermi level it is lowest (0.22) at −0.05 eV."]}, "run_times": {"this_property": ["Our DFT code, r²SCAN single point with density of states (20 atoms, 192 k-points, 1,127-point k-mesh for the density of states): 57 s on 16 vCPUs (Intel Xeon)."]}}